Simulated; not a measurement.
{"formula": "C5H7N3O3", "space_group": "P2_1/c", "property": "spin–orbit splittings at the band edges", "method": {"name": "r²SCAN with spin–orbit coupling", "program": "dft", "known_error": "In our tests on 11 semiconductors with no atom heavier than tellurium, r²SCAN's split-off energies were typically 5% under the measured ones (in Carrier and Wei, arXiv:cond-mat/0403409), while its gaps are usually too narrow, and its spin splittings have had only one test against measurement (Sakano et al., arXiv:1205.3005)."}, "notes": ["The bands, and so the gap, were made self-consistent with spin–orbit coupling, with no atom moved.", "The crystal has an inversion, which with time reversal keeps every level twofold, so no band's spins are split.", "Coordinates of k are in the reciprocal axes of the conventional cell.", "The remaining notes are on the crystal's structure and ground state.", "In a crystal of molecules, the gap in r²SCAN+rVV10 was typically 35 to 45% narrower than by G₀W₀ in our tests."], "structure": {"cell": {"a": 9.192, "b": 6.729, "c": 10.547, "beta": 94.64}, "sites": [["C", "4e", 0.1317, 0.1143, 0.145], ["C", "4e", 0.1972, 0.0378, 0.2612], ["C", "4e", 0.2261, 0.1702, 0.0511], ["C", "4e", 0.3455, 0.0291, 0.2805], ["C", "4e", 0.3736, 0.1569, 0.0766], ["H", "4e", 0.0563, 0.7004, 0.456], ["H", "4e", 0.0804, 0.5914, 0.3096], ["H", "4e", 0.13, -0.0114, 0.3348], ["H", "4e", 0.1814, 0.2241, 0.9595], ["H", "4e", 0.4006, 0.5239, 0.8685], ["H", "4e", 0.4505, 0.1996, 0.0089], ["H", "4e", 0.4561, 0.579, 0.29], ["O", "4e", 0.1123, 0.6252, 0.0943], ["O", "4e", 0.2735, 0.5449, 0.2465], ["O", "4e", 0.3435, 0.6555, 0.0674], ["N", "4e", 0.0121, 0.6313, 0.3761], ["N", "4e", 0.2435, 0.6098, 0.1345], ["N", "4e", 0.4318, 0.0895, 0.1902]], "relaxed_in": "r²SCAN+rVV10", "starting_structure": "a measured one from the Crystallography Open Database"}, "values": {"r²SCAN_gap_without_the_coupling_eV": 3.73, "r²SCAN_gap_with_the_coupling_eV": 3.73, "valence_top_at": "zone-boundary point k = (0.5, 0, 0)", "conduction_bottom_at": "near k = (0.33, 0, −0.17)", "valence_spin_splitting_meV": 0, "valence_spin_splitting_coefficient_α_eV_Å": 0, "conduction_spin_splitting_meV": 0, "conduction_spin_splitting_coefficient_α_eV_Å": 0}, "ground_state": {"method": "r²SCAN+rVV10", "program": "dft", "energy_above_hull_meV_per_atom": 359, "magnetic_order": "none"}, "notes_on_the_results": {"notes": ["Without the coupling, neither edge is a threefold level that lies clear of the other bands, so no split-off energy is given.", "The remaining notes are on the crystal's structure and ground state.", "Its volume ends 5% smaller than in the measured structure from which it began. The calculation leaves out thermal and zero-point expansion."]}, "run_times": {"this_property": ["r²SCAN single point, 2 runs (72 atoms): 19 s (18 k-points) and 20 s (72 k-points) on 16 vCPUs (Intel Xeon).", "r²SCAN single point with band energies, 3 runs (72 atoms, 18 k-points): from 18 s (bands at 20 k-points) to 37 s (bands at 68 k-points) on 16 vCPUs (Intel Xeon), summing to 90 s.", "r²SCAN+SOC single point with band energies (72 atoms, 18 k-points, with a search for the band edges over many further k-points): 20 s on 16 vCPUs (AMD EPYC).", "Together these used 40 vCPU-minutes."]}}